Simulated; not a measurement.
{"formula": "Y2Au6Zn", "space_group": "P-3m1", "property": "Bader charges", "method": {"name": "r²SCAN, with Bader's analysis of the density", "program": "our DFT code", "known_error": "In our tests on over 100 crystals, our DFT code's and VASP's mean charges of an element differed by 0.01 e in the median, and by about 0.3 e at most, in perchlorates, where our DFT code's match a calculation with all the electrons."}, "notes": ["A Bader charge is not an oxidation state: in a salt it's usually smaller, and in an alloy it also counts how the atoms share the space.", "Our own script averages the atoms' charges, and gives any maximum of the density on a bond between two like atoms of a non-metal or metalloid to those atoms.", "Electrons between the atoms, as in an electride, count as an atom's unless the density has a maximum there.", "The values leave out spin–orbit coupling."], "structure": {"cell": {"a": 6.223, "c": 5.364}, "sites": [["Y", "2d", "1/3", "2/3", 0.1783], ["Au", "6i", 0.1816, 0.8184, 0.6931], ["Zn", "1a", 0, 0, 0]], "relaxed_in": "r²SCAN", "starting_structure": "a calculated one from the Alexandria database"}, "values": {"mean_charges_e": {"Y": 1.89, "Au": -0.72, "Zn": 0.52}, "mean_basin_volumes_Å3": {"Y": 15.0, "Au": 23.0, "Zn": 11.8}}, "ground_state": {"method": "r²SCAN", "program": "our DFT code", "energy_above_hull_meV_per_atom": 67, "magnetic_order": "none"}, "run_times": {"this_property": ["Our DFT code, r²SCAN single point with Bader charges (9 atoms, 576 k-points): 38 s on 4 vCPUs (Intel Xeon)."]}}